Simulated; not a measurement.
{"formula": "Ca2Pd2ZnGa", "space_group": "Ibam", "property": "relaxed structure and formation energy", "method": {"name": "r²SCAN", "program": "dft", "known_error": "On alloys and other crystals with few anions or none in our tests, it missed measured formation enthalpies by 0.05 eV per atom and volumes by 1.5% on average. Its competing phases and elements may have used any of our builds. Put on one zero, their energies agreed within 0.13 meV per atom in nine of ten, but about one magnetic run in fifty ended in another state."}, "notes": ["A learned potential took the relaxation's first steps, and DFT finished it. No distortion of lower symmetry was looked for, except any that an order of spins or orbitals brings, so the crystal may be unstable against one.", "The hull is built from a list of measured and predicted phases of these elements, in the same method. Most of those were relaxed by a learned potential and then loosely by DFT, which in a few left the potential's cell as it was.", "In our tests the cohesive energies of 22 transition metals missed by 0.4 eV per atom on average, and a compound carries its elements' errors in proportion.", "The states at the Fermi level are averaged over about 0.1 eV.", "Our list of phases has no other structure of this formula, so none was compared."], "structure": {"cell": {"a": 6.023, "b": 13.905, "c": 6.056}, "sites": [["Ca", "8j", 0.2467, 0.1701, 0], ["Pd", "8j", 0.2444, 0.3978, 0], ["Zn", "4a", 0, 0, 0.25], ["Ga", "4b", 0.5, 0, 0.25]], "relaxed_in": "r²SCAN", "before_relaxation": {"source": "a calculated one from the Alexandria database", "space_group": "Ibam", "cell": {"a": 6.071, "b": 13.966, "c": 6.094}, "sites": [["Ca", "8j", 0.2454, 0.1701, 0], ["Pd", "8j", 0.2431, 0.3946, 0], ["Zn", "4a", 0, 0, 0.25], ["Ga", "4b", 0.5, 0, 0.25]]}}, "values": {"formation_energy_eV_per_atom": -0.628, "energy_above_hull_meV_per_atom": 83, "cohesive_energy_eV_per_atom": 3.41, "band_gap_eV": 0.0, "states_at_fermi_level_per_eV_per_atom": 0.49, "unenhanced_sommerfeld_coefficient_mJ_per_K2_per_mol_of_atoms": 1.16, "density_g_per_cm3": 5.61, "volume_Å3_per_atom": 21.13, "magnetic_order": "none", "dimensions_of_bonding": 3, "is_polar": false, "nearest_neighbours_Å": {"Pd–Ga": 2.55, "Pd–Zn": 2.58, "Ca–Pd": 3.14}, "neighbours": {"Ca": "5 Pd (1 at 3.14 and 4 at 3.17 Å), 2 Zn at 3.18 Å, 2 Ga at 3.20 Å and 4 Ca (2 at 3.74 and 2 at 3.76 Å)", "Pd": "2 Ga at 2.55 Å, 2 Zn at 2.58 Å and 5 Ca (1 at 3.14 and 4 at 3.17 Å)", "Zn": "4 Pd at 2.58 Å, 2 Ga at 3.01 Å, 2 Zn at 3.03 Å and 4 Ca at 3.18 Å [distorted cuboctahedron]", "Ga": "4 Pd at 2.55 Å, 2 Zn at 3.01 Å, 2 Ga at 3.03 Å and 4 Ca at 3.20 Å [distorted cuboctahedron]"}, "lowest_mixture_of_other_formulas": [{"formula": "Ca4Pd4Ga3", "space_group": "C2/c", "share_of_atoms": 0.55, "formation_energy_eV_per_atom": -0.79, "structure_is_by_analogy": true}, {"formula": "CaPdZn", "space_group": "Pnma", "share_of_atoms": 0.3, "formation_energy_eV_per_atom": -0.642, "structure_is_from": "the Materials Project"}, {"formula": "CaPd2Zn3", "space_group": "P6/mmm", "share_of_atoms": 0.1, "formation_energy_eV_per_atom": -0.596, "structure_is_by_analogy": true}, {"formula": "CaZnGa", "space_group": "Imm2", "share_of_atoms": 0.05, "formation_energy_eV_per_atom": -0.49, "structure_is_from": "our own calculations"}], "energy_above_that_mixture_meV_per_atom": 83}, "notes_on_the_results": {"notes": ["The formation energy is relative to fcc Ca, fcc Pd (ferromagnetic in r²SCAN, unlike the real metal; the moments lower that metal by about 10 meV per Pd atom), hcp Zn and α-Ga.", "No lower state came from starting with parallel or opposed spins. The first, coarse run had moments, which died in the relaxation."]}, "run_times": {"relaxation_and_ground_state": ["The learned potential PET-MAD, first guess at the structure, which DFT may not use (12 atoms): 11 s on 4 vCPUs (AMD EPYC).", "r²SCAN single point, 8 runs (12 atoms): from 13 s (147 k-points, light settings) to 40 s (147 k-points, spin-polarised, light settings) on 4 vCPUs, summing to 3.5 min.", "r²SCAN single point, 4 runs: from 12 s (12 atoms, 432 k-points) to 22 s (24 atoms, 72 k-points, spin-polarised, light settings) on 16 vCPUs (AMD EPYC), summing to 65 s.", "r²SCAN relaxation, 2 runs (12 atoms): 22 s (432 k-points, 5 steps) and 26 s (147 k-points, spin-polarised, 6 steps) on 16 vCPUs.", "r²SCAN single point with band energies (12 atoms, 200 k-points, bands at 169 k-points): 19 s on 16 vCPUs (Intel Xeon).", "Together these used 50 vCPU-minutes."]}}